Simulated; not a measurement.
{"formula": "Rb2Bi2(SeO3)3F2", "space_group": "Cm", "property": "second-order optical susceptibility", "method": {"name": "r²SCAN perturbation theory to third order, for the electrons at low frequency with the ions held", "program": "The DFT code, with our own scripts for the figures over directions", "known_error": "In our tests on 17 crystals with gaps over 1.5 eV in r²SCAN, a main entry was typically 15% from the one measured with infrared light and at worst 3 times it, in NaNO₂, and small entries were far rougher."}, "notes": ["The response has local fields but no excitons, and keeps r²SCAN's own gap, which is about 4.0 eV on its k-mesh, though a mesh can miss the band edges.", "d is half of χ⁽²⁾, in Voigt's notation with x along a, y along b and z normal to both. Symmetry, and Kleinman's at low frequency, gives the entries that aren't listed, and all change sign in the inverted crystal.", "A powder's d is Kurtz and Perry's root mean square over orientations, which ignores phase matching. The largest d is a size, without its sign.", "Where a cation has a lone pair, as Pb, Bi and Sn can, r²SCAN can greatly overstate the polar distortion, as it did in PbTiO₃ and Sn₂P₂S₆.", "The tests that give the known error had no compound of Bi.", "The values leave out spin–orbit coupling.", "The remaining notes are on the crystal's structure and ground state.", "With spin–orbit coupling a gap in r²SCAN is usually too narrow, so it needn't be nearer the real one than the gap without."], "structure": {"cell": {"a": 13.189, "b": 5.971, "c": 7.719, "beta": 92.91}, "sites": [["Rb", "2a", 0, 0, 0], ["Rb", "2a", 0.4246, 0, 0.3419], ["Bi", "2a", 0.1151, 0, 0.5226], ["Bi", "2a", 0.7115, 0, 0.1821], ["Se", "2a", 0.3088, 0, 0.8973], ["Se", "2a", 0.6117, 0, 0.7498], ["Se", "2a", 0.8432, 0, 0.5623], ["O", "2a", 0.1878, 0, 0.8135], ["O", "2a", 0.5843, 0, 0.9635], ["O", "2a", 0.9415, 0, 0.4246], ["O", "4b", 0.0378, 0.2849, 0.6683], ["O", "4b", 0.2723, 0.2842, 0.4775], ["O", "4b", 0.3092, 0.2237, 0.0357], ["F", "4b", 0.0973, 0.2522, 0.2669]], "relaxed_in": "r²SCAN", "starting_structure": "a measured one from the Crystallography Open Database"}, "values": {"powder_d_pm_per_V": 2.53, "largest_d_with_pump_and_harmonic_polarised_alike_pm_per_V": 4.47, "light_polarised_for_that_d": "at θ = 12° from z and φ = 0° from x", "d_pm_per_V": {"d33": 3.95, "d11": -2.17, "d12": 2.02, "d13": 1.61, "d32": -1.46, "d31": -1.32}, "refractive_indices_for_light_polarised": {"at θ = 63° from z and φ = 180° from x": 1.813, "at θ = 27° from z and φ = 0° from x": 1.906, "along b": 1.938}, "miller_ratio_pm_per_V": 0.151}, "ground_state": {"method": "r²SCAN", "program": "dft", "energy_above_hull_meV_per_atom": 0, "magnetic_order": "none"}, "notes_on_the_results": {"notes": ["Miller's ratio is the powder's d over the cube of the mean linear susceptibility. The run bounds its own numerical error at 0.01 pm/V in an entry of d.", "The remaining notes are on the crystal's structure and ground state.", "Without spin–orbit coupling, a wide gap in r²SCAN of an oxide of Bi is typically within about 10% of the measured edge of absorption."]}, "run_times": {"this_property": ["r²SCAN DFPT Raman tensors and χ⁽²⁾ with their ground state (18 atoms, 18 k-points, 100-point k-mesh for the density and further k-points of its own for the field's response): 2.5 min on 16 vCPUs (AMD EPYC)."]}}